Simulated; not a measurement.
{"formula": "Ba2ZrTaO6", "space_group": "Fm-3m", "property": "surface energy and work function", "of": {"face": "(1 0 0)", "terminations": ["Ba2O2, with ZrTaO4 at 2.07 Å beneath it as cut", "ZrTaO4, with Ba2O2 at 2.07 Å beneath it as cut"]}, "method": {"name": "r²SCAN on a slab", "program": "dft", "known_error": "In our r²SCAN tests, work functions were 0.2 eV too low on average and up to 0.7 (37 faces of 16 crystals), and five elements' mean surface energies within 21% of measurement; compounds' are untested."}, "notes": ["The surface stress is rough: in our test on one face of a metal, it went from 0.8 to 1.9 N/m with the mesh and the thickness.", "The cut breaks 23.2 Ba–O (2.93 Å), 2.9 Ta–O (2.02 Å) and 2.9 Zr–O (2.13 Å) bonds per nm², for the two new faces together.", "The slab's two sides differ, so its energy and stress are their means, and any pair of numbers is in the order of the terminations.", "The slab is bare and stoichiometric. A learned potential (PET-OMat) chose its cut and starting positions, from which r²SCAN relaxed it, with its middle held. A reconstruction may have been missed, and no other thickness was tried.", "The values leave out spin–orbit coupling."], "caution": "Some of these results are doubtful; see the notes after them.", "structure": {"cell": {"a": 8.297}, "sites": [["Ba", "8c", 0.25, 0.25, 0.25], ["Zr", "4a", 0, 0, 0], ["Ta", "4b", 0.5, 0.5, 0.5], ["O", "24e", 0.2561, 0, 0]], "relaxed_in": "r²SCAN", "starting_structure": "a calculated one from the Open Quantum Materials Database", "slab": {"atoms": 30, "thickness_A": 12.4, "surface_cell": {"a": 5.87, "b": 5.87, "gamma": 90.0}}}, "values": {"mean_surface_energy_J_per_m2": 1.23, "work_function_eV": null, "mean_tensile_surface_stress_averaged_over_directions_N_per_m": 2.3, "outer_atoms_move_out_from_slab_middle_A": [{"O": -0.06, "Ba": -0.05}, {"Zr": -0.07, "Ta": -0.13, "O": -0.04}]}, "ground_state": {"method": "r²SCAN", "program": "dft", "energy_above_hull_meV_per_atom": 15, "magnetic_order": "none"}, "notes_on_the_results": {"notes": ["Those differ slightly, which adds to the error of any difference between the runs, and can by itself fail a check.", "The slab holds its electrons so weakly that some spill across the vacuum. So its levels are unreliable, and aren't given as values.", "Another cut of this face gives 1.37 J/m²."]}, "run_times": {"this_property": ["The learned potential PET-OMat, first guess at the structure, which DFT may not use (10 atoms): 11 s on 4 vCPUs (AMD EPYC).", "The learned potential PET-OMat, screening and relaxations of candidate slabs, 3 runs (at most 112 atoms): from 46 s (1 face) to 2.7 min (8 faces) on 16 vCPUs, summing to 4.6 min.", "r²SCAN relaxation in a fixed cell (30 atoms, 49 k-points, cell with vacuum, 5 steps): 2.7 min on 16 vCPUs (Intel Xeon).", "r²SCAN single point (30 atoms, 100 k-points, cell with vacuum): 65 s on 16 vCPUs (Intel Xeon).", "r²SCAN single point, 2 runs (10 atoms): 71 s (1,600 k-points) and 2.4 min (1,610 k-points) on 4 vCPUs (Intel Xeon).", "r²SCAN single point, 5 runs: from 41 s (40 atoms, 70 k-points, cell with vacuum) to 2.2 min (60 atoms, 60 k-points, cell with vacuum) on 16 vCPUs (Intel Xeon), summing to 6.7 min.", "r²SCAN relaxation in a fixed cell, 4 runs (cell with vacuum): from 16 s (30 atoms, 49 k-points, 6 steps) to 52 s (60 atoms, 28 k-points, 7 steps) on 16 vCPUs, summing to 2.3 min.", "Together these used 4.9 vCPU-hours.", "These runs were for 5 cuts of its faces together."]}}